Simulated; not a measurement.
{"formula": "Ba3Sn8Bi", "space_group": "P3m1", "property": "plasma frequency and Fermi velocity", "method": {"name": "r²SCAN", "program": "The DFT code and BoltzTraP2 26.3.1", "known_error": "In our tests on 28 metals, its plasma frequencies missed the measured ones by 13% in the median and were mostly too high, most of all in the magnets Fe and FeSn, at 1.7 and 2.6 times the measured."}, "notes": ["BoltzTraP2 interpolated the bands from 415 irreducible k-points. The sums over the Fermi surface are at 300 K, without spin–orbit coupling. The plasma frequency is Drude's, unscreened. All electrons are taken to have one mean free path λ, which isn't calculated. Correlations that make electrons heavier are left out.", "The remaining notes are on the crystal's structure and ground state.", "r²SCAN puts grey tin, the reference for Sn, about 0.1 eV per atom too far below white tin, the metal (against the real difference in Mehl et al., arXiv:2010.07168). So a metal's formation energy can be about 0.1 eV too high for each Sn atom, as our fit to measured intermetallics also finds, with a wide scatter. That changes its energy above the hull only where elemental Sn is a competing phase."], "values": {"plasma_frequency_eV": 2.02, "rms_fermi_velocity_1e5_m_per_s": 2.74, "resistivity_times_mean_free_path_1e-16_ohm_m2": 35.5}, "structure": {"cell": {"a": 6.517, "c": 10.728}, "sites": [["Ba", "1a", 0, 0, 0], ["Ba", "1a", 0, 0, 0.3752], ["Ba", "1b", "1/3", "2/3", 0.5274], ["Sn", "1c", "2/3", "1/3", 0.4634], ["Sn", "1c", "2/3", "1/3", 0.8958], ["Sn", "3d", 0.4929, 0.5071, 0.2059], ["Sn", "3d", 0.8468, 0.1532, 0.6874], ["Bi", "1b", "1/3", "2/3", 0.9648]], "relaxed_in": "r²SCAN", "starting_structure": "a calculated one from the Alexandria database"}, "ground_state": {"method": "r²SCAN", "program": "dft", "energy_above_hull_meV_per_atom": 141, "magnetic_order": "none"}, "notes_on_the_results": {"notes": ["On their own k-mesh, these sums have 0.68 states per eV and atom at the Fermi level.", "The resistivity times λ is 35.3 × 10⁻¹⁶ Ω m² in the ab plane and 35.9 along c, with a harmonic mean of 35.5."]}, "run_times": {"this_property": ["r²SCAN single point with band energies, 7 runs (12 atoms, 144 k-points): from 11 s (bands at 72 k-points) to 94 s (bands at 320 k-points) on 16 vCPUs, summing to 5.2 min.", "BoltzTraP2, band interpolation and Boltzmann transport, 4 runs (12 atoms, 7 bands): from 3 s (31 irreducible k-points) to 6 s (173 irreducible k-points) on 4 vCPUs (AMD EPYC), summing to 19 s.", "Together these used 85 vCPU-minutes."]}}